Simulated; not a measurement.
{"property": "XPS core-level shifts at a defect", "host": "wurtzite GaN", "formula": "GaN", "space_group": "P6_3mc", "defect": "S on a site of N next to an interstitial F", "symbol": "S_N–F_i(0)", "charge": 0, "series": ["Core-level shifts of S in wurtzite GaN", "Core-level shifts of F in wurtzite GaN", "Core-level shifts of the host's atoms around a guest on a site of N next to an interstitial F in wurtzite GaN"], "method": "Every value is calculated by DFT, and not measured, in the plane-wave PAW program VASP 6.6.1. The cell has 156 sites, on a lattice from r²SCAN in our DFT code, with one mean-value k-point, a cutoff of 410 eV, a finer grid for the density than usual and the PAW files F, Ga_d_GW, N and S_GW. The start is the lowest state of this charge in an earlier search of many sites, shapes and spins, in r²SCAN and HSE06. Its relaxation is in the meta-GGA r²SCAN, as a closed shell. That state's bonds, charges and core levels are used to choose at most three atoms, within 5.5 Å of the defect. On that structure, r²SCAN, the screened hybrid HSE06 and the GGA PBEsol give each one's binding energy as the difference of two total energies (ΔSCF), without and with a whole core hole. Its electron leaves the cell, the valence electrons relax, and the atoms and the other core electrons are held. The hole has no spin, and there is no spin–orbit coupling. Such an energy holds a constant of the PAW file, so only its shift is given, from a reference in the same supercell. Our own code aligns each cell with the perfect one by its far atoms' core levels, and takes out the potential of a charged defect's images, as Kumagai and Oba's point charges (Phys. Rev. B 89, 195205) in the crystal's calculated static permittivity. Bader charges are from critic2, with the smooth valence density summed in the whole density's basins, so they can differ from all-electron ones. The warm-ups start from neutral atoms' density, which in a charged cell draws a harmless warning from VASP's mixer (BRMIX).", "definitions": "A positive shift is to a higher binding energy. It's that between two peaks of one sample, with one Fermi level, in the limit of few defects. A defect that moves the Fermi level also moves all the peaks together, which isn't counted. A charged defect's own potential is counted, with no screening by free carriers or by a nearby defect of the other sign. The initial-state part is from the Kohn–Sham core level in the ground state, and the screening part is the rest, which is negative where the electrons screen the hole better than at the reference. The final state is the one that an SCF with a closed shell reached, and there are no satellites, widths or intensities. Few atoms lie beside a dilute defect, so a shift doesn't show that its peak could be seen. A small v is a vacancy.", "lab_check": "This method missed its lab check, whose mark was a mean miss of 25%. On 36 shifts of a host's atom with one or two known bonds changed, r²SCAN's mean miss was 0.63 eV, or 56% of the measured shifts' mean size (59% in HSE06 and 52% in PBEsol). Of the 34 that were measured at 0.3 eV or more, it gave 33 the right sign and 1 almost no shift, but it gave the smaller shift of Si–H in silicon the wrong sign. All are lines of O, C, Si, Ge or As, so no metal's line was checked, and none was measured at a lone defect in a bulk crystal. They are of the same bond at a surface, at an interface or in a film, where its strain, screening and charge differ. Our shift was too large in 13 of the 14 where our defect was charged (mostly O–H), and too small in 15 of the 22 where it was neutral. On 6 shifts between two forms of a guest, mostly in heavily doped or implanted samples, r²SCAN's mean miss was 2.55 eV (89%), with every sign right. Most of that miss is from two shifts in SiO₂ between forms of opposite charge, which it made about 2.5 times too large.", "known_error": "In our tests in r²SCAN, a cell about twice as large moved 35 shifts at 16 charged defects by a mean 0.02 eV (1.5% of their mean size) and at most 0.08, and 12 shifts at 6 neutral ones by a mean 0.04 eV (6%) and at most 0.15, at a deep defect in silicon. A cutoff of 600 eV with harder PAW files for the light elements moved 20 shifts by a mean 0.01 eV (0.7%). Like atoms' core levels in the perfect cells differ by up to 0.04 eV, and mostly by under 0.01, so a shift of under 0.1 eV means little. Searching 61 defects again, with three times the random moves, found a lower state at 7 of their 183 stable charges (4%).", "notes": ["In our tests on a few gas molecules, the frozen core of this PAW file for S made S 2p shifts about 6% larger than all-electron ΔSCF's in PySCF."], "lines": [{"line": "S 2p", "atom": "S1", "which": "the defect's own S", "neighbours_in_r²SCAN": "4 Ga at 2.17 to 2.33 Å and 1 F at 2.34 Å", "Bader_charge_in_r²SCAN_e": -0.97, "against": "the line of S_N(+1) in the same crystal", "shift_eV": {"r²SCAN": -0.7, "HSE06": -0.71, "PBEsol": -0.67}, "agreement_between_methods": "The three methods agree on the sign. They span 0.04 eV, or 6% of their mean size.", "parts_in_r²SCAN_eV": {"initial_state": -0.67, "screening": -0.03}, "alignment_and_images_included_in_r²SCAN_eV": -0.29, "reference_sites_in_r²SCAN": [{"neighbours": "4 Ga at 2.25 to 2.27 Å", "Bader_charge_e": -1.02}]}, {"line": "F 1s", "atom": "F2", "which": "the defect's own F", "neighbours_in_r²SCAN": "3 Ga at 1.98 to 2.07 Å, 1 S at 2.34 Å and 5 N at 2.35 to 2.45 Å", "Bader_charge_in_r²SCAN_e": -0.84, "against": "the line of F_N(+2) in the same crystal", "shift_eV": {"r²SCAN": -3.23, "HSE06": -3.35, "PBEsol": -3.01}, "agreement_between_methods": "The three methods agree on the sign. They span 0.34 eV, or 11% of their mean size.", "parts_in_r²SCAN_eV": {"initial_state": -3.73, "screening": 0.5}, "alignment_and_images_included_in_r²SCAN_eV": -0.55, "reference_sites_in_r²SCAN": [{"neighbours": "4 Ga at 2.19 to 2.28 Å", "Bader_charge_e": -0.83}]}, {"line": "Ga 2p", "atom": "Ga8", "which": "the Ga whose bonds the defect changes most, or one of several such, which is on or near a site of its own, 2.3 Å from the nearest part of the defect", "neighbours_in_r²SCAN": "3 N at 1.92 to 1.93 Å and 1 S at 2.28 Å", "Bader_charge_in_r²SCAN_e": 1.55, "against": "the line of Ga in the perfect crystal", "shift_eV": {"r²SCAN": 0.33, "HSE06": 0.34, "PBEsol": 0.31}, "agreement_between_methods": "The three methods agree on the sign. They span 0.03 eV, or 9% of their mean size.", "parts_in_r²SCAN_eV": {"initial_state": 0.45, "screening": -0.12}, "alignment_and_images_included_in_r²SCAN_eV": 0.11, "reference_sites_in_r²SCAN": [{"neighbours": "4 N at 1.95 Å", "Bader_charge_e": 1.61}]}], "structure_in_r²SCAN": {"shape": "One S lies on a 4-fold site of N, with 4 Ga at 2.17 to 2.33 Å and 1 F at 2.34 Å. One F lies between the sites, with 3 Ga at 1.98 to 2.07 Å, 1 S at 2.34 Å and 5 N at 2.35 to 2.45 Å. Those two atoms are 2.34 Å apart.", "largest_force_eV_per_Å": 0.03, "triplet_above_the_closed_shell_at_this_structure_and_k_point_eV": 3.16, "nearest_and_most_shifted_atoms": {"columns": "atom, x, y and z (Å from the defect's middle), Bader charge (e), and initial-state shift (eV; F 1s, Ga 2p, N 1s and S 2p) from its own site in the perfect crystal, or for one of the defect's own atoms from its reference", "rows": ["S1 0.858 0.492 0.629 -0.97 -0.67", "F2 -0.858 -0.491 -0.628 -0.84 -3.73", "Ga3 -0.884 -2.318 -1.401 +1.70 -0.23", "Ga4 -2.456 0.396 -1.402 +1.70 -0.21", "Ga5 0.678 0.392 -1.691 +1.64 +0.21", "Ga6 2.635 1.515 1.353 +1.53 +0.43", "Ga7 0.702 -1.686 1.278 +1.55 +0.44", "Ga8 -1.106 1.444 1.278 +1.55 +0.45", "N9 -2.608 0.458 0.614 -1.57 -0.23", "N10 -0.906 -2.483 0.613 -1.57 -0.24", "N11 -2.536 -1.463 -2.103 -1.61 -0.46", "N12 -0.907 1.419 -2.149 -1.61 -0.35", "N13 0.778 -1.494 -2.148 -1.61 -0.35", "Ga14 -2.464 -1.423 1.197 +1.63 +0.04", "N15 2.370 3.243 0.568 -1.60 +0.13", "N16 4.000 0.424 0.568 -1.60 +0.13"]}, "references": {"F_N(+2)": "One F lies on a 4-fold site of N, with 4 Ga at 2.19 to 2.28 Å.", "S_N(+1)": "One S lies on a 4-fold site of N, with 4 Ga at 2.25 to 2.27 Å."}, "primitive_cell_Å": ["3.1839 0.0000 0.0000", "-1.5920 2.7574 0.0000", "0.0000 0.0000 5.1846"], "supercell_matrix": [[3, -1, 1], [-2, -3, 2], [1, -2, -2]], "nearest_image_Å": 12.6}, "run_times": ["r²SCAN relaxation in VASP, with core levels and a triplet's single point, 3 runs (156 to 157 atoms): 1,129 to 1,252 s each on 16 vCPUs (AMD EPYC).", "r²SCAN relaxation of the perfect cell in VASP, with core levels (156 atoms): 701 s on 16 vCPUs (AMD EPYC).", "r²SCAN single point in VASP, and its Bader charges in critic2, 4 runs (156 to 157 atoms): 447 to 791 s each on 16 vCPUs (AMD EPYC, Intel Xeon).", "r²SCAN single points without a core hole and with each, in VASP, from a semilocal warm-up, 5 runs (156 to 157 atoms): 970 to 2,025 s each on 16 vCPUs (AMD EPYC, Intel Xeon).", "HSE06 single point without a core hole, in VASP, from a semilocal warm-up, 4 runs (156 to 157 atoms): 2,850 to 3,532 s each on 16 vCPUs (AMD EPYC, Intel Xeon).", "HSE06 single point with a core hole, in VASP, from a semilocal warm-up, 7 runs (156 to 157 atoms): 1,786 to 3,754 s each on 16 vCPUs (AMD EPYC, Intel Xeon).", "PBEsol single points without a core hole and with each, in VASP, from a semilocal warm-up, 5 runs (156 to 157 atoms): 486 to 1,186 s each on 16 vCPUs (AMD EPYC).", "PBEsol single point without a core hole, in VASP, from a semilocal warm-up (156 atoms): 181 s on 16 vCPUs (Intel Xeon)."]}